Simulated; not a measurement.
{"material": "amorphous Ge₅₀As₁₇Se₂₄Te₉", "nominal_atomic_percent": {"As": 17.0, "Ge": 50.0, "Se": 24.0, "Te": 9.0}, "how_its_cells_were_made": "A learned potential (a NEP) cooled 6 melts of about 100 atoms (starting temperature 1200 K) at 0.7 K/ps, under 0.3 GPa, and another, PET-MAD, annealed them. VASP, in r²SCAN+rVV10 without spin, then relaxed each glass's atoms and volume at 0 K. The melts were cooled under a load, which was chosen to bring six trial glasses near their measured densities. So fast a quench leaves more disorder than a real glass has, and the composition may really crystallise or unmix.", "cell": "Number 3 of 6. One cell's values scatter about the glass's.", "atoms_in_the_cell": {"As": 16, "Ge": 48, "Se": 23, "Te": 9}, "structure": {"method": "A learned potential's quench, last relaxed in r²SCAN+rVV10 by our DFT code.", "cubic_cell_side_angstrom": 13.712, "positions_angstrom": {"As": [[8.62, 13.36, 0.04], [9.11, 5.26, 1.56], [10.7, 1.81, 2.86], [7.7, 9.34, 6.37], [4.31, 12.71, 10.99], [1.39, 10.79, 10.52], [13.1, 4.78, 1.76], [12.93, 6.53, 8.46], [1.81, 13.58, 7.77], [7.24, 10.52, 9.31], [1.55, 7.22, 8.83], [8.94, 10.14, 1.03], [12.18, 3.97, 5.27], [11.74, 5.82, 3.6], [1.61, 6.55, 5.31], [11.06, 2.7, 12.65]], "Ge": [[12.12, 11.82, 3.82], [2.81, 0.92, 9.99], [4.26, 1.81, 2.43], [2.32, 4.98, 9.51], [9.86, 13.32, 8.77], [2.34, 0.32, 1.61], [8.82, 9.28, 10.64], [5.25, 9.12, 9.18], [12.73, 9.89, 5.47], [5.76, 3.51, 11.27], [0.31, 11.7, 8.46], [0.4, 0.97, 3.03], [8.25, 8.54, 12.96], [5.7, 12.13, 2.65], [11.98, 7.96, 10.95], [10.95, 3.67, 1.2], [8.08, 7.21, 7.51], [7.52, 13.55, 9.72], [7.94, 2.88, 4.74], [6.07, 5.67, 7.47], [5.29, 8.98, 6.72], [8.6, 0.68, 2.24], [11.41, 11.33, 8.57], [3.79, 12.17, 7.47], [8.82, 6.09, 12.96], [13.31, 7.6, 4.37], [3.64, 10.89, 9.57], [8.18, 7.98, 4.34], [4.84, 5.04, 9.54], [2.62, 11.71, 12.72], [8.74, 1.97, 12.84], [0.1, 5.15, 6.64], [11.59, 2.66, 8.48], [0.33, 11.02, 2.32], [6.67, 11.89, 11.46], [2.28, 4.42, 4.19], [6.59, 9.88, 1.84], [12.58, 4.54, 9.99], [0.79, 8.42, 10.85], [3.74, 3.07, 5.88], [7.61, 3.53, 0.71], [7.7, 2.13, 10.64], [10.46, 4.75, 11.4], [0.06, 8.5, 0.27], [6.73, 2.27, 2.6], [6.02, 13.51, 7.68], [0.16, 3.33, 3.6], [7.55, 0.6, 5.81]], "Se": [[9.34, 7.23, 9.53], [11.02, 10.44, 10.88], [1.99, 7.82, 12.82], [4.19, 2.41, 12.49], [1.51, 0.2, 13.11], [4.9, 7.24, 10.61], [6.01, 4.24, 5.46], [2.7, 11.76, 2.32], [3.61, 4.19, 2.24], [11.54, 0.77, 10.05], [3.85, 1.0, 4.7], [13.32, 10.81, 13.71], [6.45, 5.14, 13.03], [11.8, 7.36, 13.33], [6.33, 7.71, 2.89], [0.87, 9.88, 7.01], [1.44, 3.48, 7.74], [9.86, 0.59, 6.61], [0.98, 8.55, 2.54], [10.89, 9.6, 7.01], [13.67, 13.39, 4.96], [4.35, 6.85, 6.34], [6.23, 13.22, 0.38]], "Te": [[9.12, 3.8, 9.22], [5.69, 9.12, 13.2], [12.26, 0.4, 1.26], [9.39, 5.98, 5.62], [0.94, 4.07, 11.51], [8.15, 12.42, 3.96], [4.74, 2.05, 8.27], [10.19, 8.84, 2.88], [4.1, 10.73, 5.26]]}}, "density": {"method": "The volume that VASP's r²SCAN+rVV10 gave after the learned potential's quench.", "known_error": "It was about 4% under the measured density in 32 chalcogenide glasses and films.", "g_per_cm3": 4.93}, "thermal_conductivity": {"method": "Calculated by the harmonic theory of Allen and Feldman, in r²SCAN+rVV10 without spin, by our plane-wave PAW DFT code. That relaxed the cell's atoms again at its volume, to 0.003 eV/Å, and found its force constants by perturbation theory, at 300 eV and Γ. They were interpolated to 4×4×4 wavevectors. The long-ranged forces of the Born charges are left out in this cell, where the filled and empty levels at that k-point, which may be a defect's, lie within 0.5 eV, and the levels there are smeared by 0.05 eV. A mode's diffusivity sums its couplings to the others by the heat flux, and we gave that sum's delta function a Gaussian's standard deviation of 0.49 meV, which is four spacings of the lower half of the modes. The modes have Bose–Einstein statistics, and the structure is frozen at every temperature. Anharmonicity, the long free paths of sound waves, any electrons' heat and a film's interfaces are left out.", "known_error": "It usually reads low, and it failed its check on changes. For about 35 chalcogenide glasses and films at room temperature, it gave a median of about 0.75 of the measured value, and 0.6 to 1.15 for eight in ten. Most bulk selenides read about 0.7, as did Ge₂Sb₂Te₅, the best-measured film, while one laboratory's films and two Te-rich glasses mostly read high. It followed the changes among bulk Ge–Ga–Se glasses, but among like tellurides it did worse than assuming none. Other temperatures are unchecked, and many such glasses soften or crystallise below 600 K.", "at_300_k_w_per_m_k": 0.197, "along_x_y_and_z_at_300_k_w_per_m_k": [0.188, 0.196, 0.207], "by_temperature_w_per_m_k": {"100 K": 0.174, "150 K": 0.187, "200 K": 0.193, "250 K": 0.195, "300 K": 0.197, "400 K": 0.199, "500 K": 0.2, "600 K": 0.2}}, "run_times": ["r²SCAN+rVV10 relaxation, perturbation theory and Allen–Feldman sums in our DFT code (96 atoms): 759 s on 16 vCPUs (AMD EPYC)."]}